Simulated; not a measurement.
{"formula": "CrB", "space_group": "I4_1/amd", "property": "orbital make-up of the electronic states", "method": {"name": "r²SCAN, with Löwdin's projections of the states", "program": "our DFT code", "known_error": "In our tests on 61 crystals, our DFT code and VASP agreed within 0.05 eV on a centre and 1 point on a share nine times in ten, but another choice of orbitals often changes a share by 10 to 60% of itself, and typically moves a centre by 0.1 eV, or by 0.3 for an early metal's d and 0.7 for a metal's p."}, "notes": ["Our DFT code projects the states on free atoms' orbitals, made orthogonal by Löwdin's method, and our own script averages over energy, so counts and shares are approximate.", "A shell's centre is the mean energy of the middle 80% of its filled states, over all its element's atoms, and its marks are the means around their 10% and 90% points. Its count includes its share of the bonds, so a formally empty shell has one too.", "Energies are from the Fermi level, and states are counted down to −17 eV. A shell may have gaps between its marks, so its centre is a mean and needn't be a level. Weight in a distant band can pull a mark far out, and the centre too.", "Densities of states are of both spins, and are converged to about 5%, except beside narrow peaks and in dips. Those at the Fermi level are averaged over about 0.1 eV, so beside a steep edge they take in its tail.", "The rest of the states lies in shells that aren't named, such as most elements' outer s, or in no orbital, as between the atoms. Most metals' empty p shells aren't projected on, so their neighbours' counts and shares take in part of that weight."], "caution": "The crystal's structure or ground state is in some doubt; see the notes after the results.", "values": {"filled_shells": {"Cr 3d": {"electrons_per_atom": 5.1, "centre_eV": -2.98, "lower_mark_eV": -6.6, "upper_mark_eV": -0.6}, "B 2p": {"electrons_per_atom": 2.5, "centre_eV": -5.45, "lower_mark_eV": -9.9, "upper_mark_eV": -3.0}}, "states_at_the_fermi_level_per_eV_per_atom": 0.47, "mean_states_per_eV_per_atom_in_ranges_from_the_fermi_level": {"−1.5 to 0 eV": 0.43, "−0.3 to 0 eV": 0.43, "0 to 0.3 eV": 0.61, "0 to 1.5 eV": 0.99}, "shares_at_the_fermi_level_percent": {"Cr 3d": 91, "B 2p": 7, "the rest": 2}, "states_at_the_fermi_level_per_eV_per_atom_of_its_element": {"Cr 3d": 0.87, "B 2p": 0.066}}, "structure": {"origin_choice": 2, "cell": {"a": 2.907, "c": 15.594}, "sites": [["Cr", "8e", 0, 0.25, 0.0724], ["B", "8e", 0, 0.25, 0.2174]], "relaxed_in": "r²SCAN", "starting_structure": "a calculated one from the Materials Project"}, "ground_state": {"method": "r²SCAN", "program": "our DFT code", "energy_above_hull_meV_per_atom": 0, "magnetic_order": "antiferromagnetic", "kind_of_order_is_decided_in_this_method": false}, "notes_on_the_results": {"notes": ["Within 1.5 eV of the Fermi level the density of states, per eV and atom and averaged over about 0.1 eV, is highest (1.40) at +1.15 eV. Within 1.5 eV of the Fermi level it is lowest (0.22) at −1.20 eV.", "The remaining notes are on the crystal's structure and ground state.", "The magnetic order is undecided, since the lowest states are too close to rank with confidence. DFT often gives a metal weak moments that the real one lacks, so this one's may not be real."]}, "run_times": {"this_property": ["Our DFT code, r²SCAN single point with density of states (16 atoms, 405 k-points, 2,448-point k-mesh for the density of states, spin-polarised): 96 s on 16 vCPUs (Intel Xeon)."]}}